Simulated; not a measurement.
{"material": "amorphous Sn₀.₉Ta₀.₁O₂.₀₅ on GaN", "family": "amorphous insulators on GaN and silicon carbide", "design": {"channel": "GaN", "host": "Sn", "guest": "Ta", "share": 0.1, "nitrogen": 0}, "what": "one periodic stack of amorphous Sn₀.₉Ta₀.₁O₂.₀₅ and GaN(0001), with two interfaces", "formula": "Ga120Sn34Ta4H18N120O87", "method": "Quenched from the melt with the learned potential PET-MAD, and partly relaxed in r²SCAN with the channel's inner planes held. The barriers use this stack's line-up, HSE06 edges for the channel, and dielectric-dependent PBE0 edges for the vibrating glass. The channel is two mirrored halves, whose backs are capped with hydrogen and face each other across a gap.", "check_against_measurements": {"summary": "Barriers for holes were compared with 18 photoemission values from three groups, mostly of simple oxides on GaN. A change of insulator within one group's values was 0.63 eV off, against 1.03 eV for predicting no change, but among the metal oxides alone it was hardly better than predicting no change. Barriers for electrons failed the same check (1.6 eV off, no better than no change), and oxynitrides, the interface's own dipole and the other properties are unchecked.", "properties": {"barrier for holes": {"bar": "missed, with an error in a change of 0.63 eV, where 0.5 was allowed and predicting no change gives 1.03", "least_change_taken_as_resolved": "0.65 eV"}}, "failed": {"barrier for electrons": "an error in a change of 1.63 eV, against a bar of 0.50 and 1.60 for predicting no change"}}, "known_limit": "Against 12 measured cases on GaN and SiC, ten of this method's conduction edges were within about 0.8 eV, as often high as low. MgO's was about 3 eV too low, and that of an oxide of Al and Ti 1.5 eV too high. So a change in the barrier for electrons between insulators was no better than predicting none.", "caveats": ["By our own rule, a cell is partly crystallised if its cations' strongest Bragg peak is over half a perfect crystal's. Glassy ones have 0.15 to 0.4 of it, and some lie between.", "The hybrid's gaps of these glasses can miss those of real films by about 2 eV either way. Silica's is 9.9 eV against a measured 8.9 (Afanas'ev and Stesmans, 2000), and MgO's barriers on GaN are 2.3 eV for holes and 0.1 for electrons, against a measured 1.2 and 2.8 (Supardan and colleagues, 2019)."], "quench_ps": 13.8, "partly_crystallised": false, "strongest_bragg_peak_of_the_cations": 0.425, "barriers_ev": {"electrons": -0.467, "holes": 0.723}, "r2scan_gap_at_one_k_point_ev": 1.942, "largest_force_left_ev_angstrom": 0.061, "structure_from_learned_potential": {"lattice_angstrom": [[9.567, 5.524, 0.0], [-9.567, 5.524, 0.0], [0.0, 0.0, 46.39]], "sites_fractional": [["Ga", 0.0053, 0.502, 0.6042], ["Ga", 0.1667, 0.8315, 0.6062], ["Ga", 0.9948, 0.9939, 0.6052], ["Ga", 0.1591, 0.3272, 0.6001], ["Ga", 0.3365, 0.6692, 0.6057], ["Ga", 0.3345, 0.162, 0.6072], ["Ga", 0.4998, 0.4916, 0.6047], ["Ga", 0.6663, 0.828, 0.6027], ["Ga", 0.511, 0.9987, 0.6049], ["Ga", 0.6709, 0.3317, 0.6041], ["Ga", 0.8372, 0.6649, 0.6043], ["Ga", 0.8281, 0.1582, 0.609], ["N", 0.1712, 0.669, 0.591], ["N", 0.3382, 0.9979, 0.593], ["N", 0.1676, 0.1634, 0.5923], ["N", 0.3318, 0.4962, 0.5927], ["N", 0.4998, 0.8279, 0.5895], ["N", 0.4983, 0.325, 0.5913], ["N", 0.6663, 0.6582, 0.5903], ["N", 0.8319, 0.9975, 0.591], ["N", 0.6732, 0.1686, 0.5904], ["N", 0.8368, 0.4987, 0.5905], ["N", 0.0024, 0.831, 0.5905], ["N", 0.9973, 0.3322, 0.5905], ["Ga", 0.1674, 0.6675, 0.5491], ["Ga", 0.3343, 0.9995, 0.55], ["Ga", 0.167, 0.1649, 0.549], ["Ga", 0.3342, 0.5011, 0.549], ["Ga", 0.4998, 0.8328, 0.5484], ["Ga", 0.4997, 0.3316, 0.5491], ["Ga", 0.6671, 0.6657, 0.5487], ["Ga", 0.8332, 0.0007, 0.5493], ["Ga", 0.6684, 0.1669, 0.5491], ["Ga", 0.8337, 0.4999, 0.5488], ["Ga", 0.0004, 0.8326, 0.5489], ["Ga", 0.9978, 0.3329, 0.5486], ["N", 0.0, 0.5, 0.535], ["N", 0.1667, 0.8333, 0.535], ["N", 0.0, 0.0, 0.535], ["N", 0.1667, 0.3333, 0.535], ["N", 0.3333, 0.6667, 0.535], ["N", 0.3333, 0.1667, 0.535], ["N", 0.5, 0.5, 0.535], ["N", 0.6667, 0.8333, 0.535], ["N", 0.5, 0.0, 0.535], ["N", 0.6667, 0.3333, 0.535], ["N", 0.8333, 0.6667, 0.535], ["N", 0.8333, 0.1667, 0.535], ["Ga", 0.0, 0.5, 0.4928], ["Ga", 0.1667, 0.8333, 0.4928], ["Ga", 0.0, 0.0, 0.4928], ["Ga", 0.1667, 0.3333, 0.4928], ["Ga", 0.3333, 0.6667, 0.4928], ["Ga", 0.3333, 0.1667, 0.4928], ["Ga", 0.5, 0.5, 0.4928], ["Ga", 0.6667, 0.8333, 0.4928], ["Ga", 0.5, 0.0, 0.4928], ["Ga", 0.6667, 0.3333, 0.4928], ["Ga", 0.8333, 0.6667, 0.4928], ["Ga", 0.8333, 0.1667, 0.4928], ["N", 0.1667, 0.6667, 0.479], ["N", 0.3333, 1.0, 0.479], ["N", 0.1667, 0.1667, 0.479], ["N", 0.3333, 0.5, 0.479], ["N", 0.5, 0.8333, 0.479], ["N", 0.5, 0.3333, 0.479], ["N", 0.6667, 0.6667, 0.479], ["N", 0.8333, 1.0, 0.479], ["N", 0.6667, 0.1667, 0.479], ["N", 0.8333, 0.5, 0.479], ["N", 0.0, 0.8333, 0.479], ["N", 1.0, 0.3333, 0.479], ["Ga", 0.1667, 0.6667, 0.4369], ["Ga", 0.3333, 1.0, 0.4369], ["Ga", 0.1667, 0.1667, 0.4369], ["Ga", 0.3333, 0.5, 0.4369], ["Ga", 0.5, 0.8333, 0.4369], ["Ga", 0.5, 0.3333, 0.4369], ["Ga", 0.6667, 0.6667, 0.4369], ["Ga", 0.8333, 1.0, 0.4369], ["Ga", 0.6667, 0.1667, 0.4369], ["Ga", 0.8333, 0.5, 0.4369], ["Ga", 0.0, 0.8333, 0.4369], ["Ga", 1.0, 0.3333, 0.4369], ["N", 0.0, 0.5, 0.4231], ["N", 0.1667, 0.8333, 0.4231], ["N", 0.0, 0.0, 0.4231], ["N", 0.1667, 0.3333, 0.4231], ["N", 0.3333, 0.6667, 0.4231], ["N", 0.3333, 0.1667, 0.4231], ["N", 0.5, 0.5, 0.4231], ["N", 0.6667, 0.8333, 0.4231], ["N", 0.5, 0.0, 0.4231], ["N", 0.6667, 0.3333, 0.4231], ["N", 0.8333, 0.6667, 0.4231], ["N", 0.8333, 0.1667, 0.4231], ["Ga", 0.0, 0.5, 0.3809], ["Ga", 0.1667, 0.8333, 0.3809], ["Ga", 0.0, 0.0, 0.3809], ["Ga", 0.1667, 0.3333, 0.3809], ["Ga", 0.3333, 0.6667, 0.3809], ["Ga", 0.3333, 0.1667, 0.3809], ["Ga", 0.5, 0.5, 0.3809], ["Ga", 0.6667, 0.8333, 0.3809], ["Ga", 0.5, 0.0, 0.3809], ["Ga", 0.6667, 0.3333, 0.3809], ["Ga", 0.8333, 0.6667, 0.3809], ["Ga", 0.8333, 0.1667, 0.3809], ["N", 0.1667, 0.6667, 0.3671], ["N", 0.3333, 1.0, 0.3671], ["N", 0.1667, 0.1667, 0.3671], ["N", 0.3333, 0.5, 0.3671], ["N", 0.5, 0.8333, 0.3671], ["N", 0.5, 0.3333, 0.3671], ["N", 0.6667, 0.6667, 0.3671], ["N", 0.8333, 1.0, 0.3671], ["N", 0.6667, 0.1667, 0.3671], ["N", 0.8333, 0.5, 0.3671], ["N", 0.0, 0.8333, 0.3671], ["N", 1.0, 0.3333, 0.3671], ["H", 0.3333, 1.0, 0.3451], ["H", 0.1667, 0.1667, 0.3451], ["H", 0.3333, 0.5, 0.3451], ["H", 0.5, 0.8333, 0.3451], ["H", 0.6667, 0.6667, 0.3451], ["H", 0.6667, 0.1667, 0.3451], ["H", 0.8333, 0.5, 0.3451], ["H", 0.0, 0.8333, 0.3451], ["H", 1.0, 0.3333, 0.3451], ["Ga", 0.9994, 0.5041, 0.0003], ["Ga", 0.1676, 0.834, 0.9989], ["Ga", 0.9968, 0.0024, 0.0004], ["Ga", 0.1652, 0.3323, 0.997], ["Ga", 0.3275, 0.6641, 0.0003], ["Ga", 0.3267, 0.1642, 0.0004], ["Ga", 0.4974, 0.4993, 0.9971], ["Ga", 0.6638, 0.8309, 0.001], ["Ga", 0.4996, 0.9959, 0.0024], ["Ga", 0.6694, 0.334, 0.999], ["Ga", 0.8314, 0.6668, 0.0009], ["Ga", 0.831, 0.1635, 0.9997], ["N", 0.1663, 0.669, 0.0145], ["N", 0.3335, 0.0007, 0.014], ["N", 0.1637, 0.1696, 0.0144], ["N", 0.3307, 0.4977, 0.0122], ["N", 0.4944, 0.8264, 0.015], ["N", 0.4988, 0.3324, 0.0115], ["N", 0.6622, 0.6621, 0.0141], ["N", 0.8267, 0.9977, 0.015], ["N", 0.665, 0.1673, 0.0143], ["N", 0.8313, 0.4997, 0.0144], ["N", 0.0009, 0.8348, 0.0129], ["N", 0.0003, 0.3349, 0.0122], ["Ga", 0.167, 0.6674, 0.0561], ["Ga", 0.3332, 0.0, 0.0559], ["Ga", 0.1661, 0.1676, 0.0559], ["Ga", 0.3331, 0.4992, 0.0549], ["Ga", 0.4994, 0.8319, 0.0564], ["Ga", 0.5003, 0.3337, 0.0548], ["Ga", 0.6656, 0.6656, 0.0557], ["Ga", 0.8322, 0.9997, 0.0562], ["Ga", 0.667, 0.1674, 0.0559], ["Ga", 0.833, 0.4997, 0.056], ["Ga", 0.0006, 0.8338, 0.0554], ["Ga", 0.0007, 0.3336, 0.055], ["N", 0.0, 0.5, 0.0698], ["N", 0.1667, 0.8333, 0.0698], ["N", 0.0, 0.0, 0.0698], ["N", 0.1667, 0.3333, 0.0698], ["N", 0.3333, 0.6667, 0.0698], ["N", 0.3333, 0.1667, 0.0698], ["N", 0.5, 0.5, 0.0698], ["N", 0.6667, 0.8333, 0.0698], ["N", 0.5, 0.0, 0.0698], ["N", 0.6667, 0.3333, 0.0698], ["N", 0.8333, 0.6667, 0.0698], ["N", 0.8333, 0.1667, 0.0698], ["Ga", 0.0, 0.5, 0.112], ["Ga", 0.1667, 0.8333, 0.112], ["Ga", 0.0, 0.0, 0.112], ["Ga", 0.1667, 0.3333, 0.112], ["Ga", 0.3333, 0.6667, 0.112], ["Ga", 0.3333, 0.1667, 0.112], ["Ga", 0.5, 0.5, 0.112], ["Ga", 0.6667, 0.8333, 0.112], ["Ga", 0.5, 0.0, 0.112], ["Ga", 0.6667, 0.3333, 0.112], ["Ga", 0.8333, 0.6667, 0.112], ["Ga", 0.8333, 0.1667, 0.112], ["N", 0.1667, 0.6667, 0.1258], ["N", 0.3333, 1.0, 0.1258], ["N", 0.1667, 0.1667, 0.1258], ["N", 0.3333, 0.5, 0.1258], ["N", 0.5, 0.8333, 0.1258], ["N", 0.5, 0.3333, 0.1258], ["N", 0.6667, 0.6667, 0.1258], ["N", 0.8333, 1.0, 0.1258], ["N", 0.6667, 0.1667, 0.1258], ["N", 0.8333, 0.5, 0.1258], ["N", 0.0, 0.8333, 0.1258], ["N", 1.0, 0.3333, 0.1258], ["Ga", 0.1667, 0.6667, 0.168], ["Ga", 0.3333, 1.0, 0.168], ["Ga", 0.1667, 0.1667, 0.168], ["Ga", 0.3333, 0.5, 0.168], ["Ga", 0.5, 0.8333, 0.168], ["Ga", 0.5, 0.3333, 0.168], ["Ga", 0.6667, 0.6667, 0.168], ["Ga", 0.8333, 1.0, 0.168], ["Ga", 0.6667, 0.1667, 0.168], ["Ga", 0.8333, 0.5, 0.168], ["Ga", 0.0, 0.8333, 0.168], ["Ga", 1.0, 0.3333, 0.168], ["N", 0.0, 0.5, 0.1818], ["N", 0.1667, 0.8333, 0.1818], ["N", 0.0, 0.0, 0.1818], ["N", 0.1667, 0.3333, 0.1818], ["N", 0.3333, 0.6667, 0.1818], ["N", 0.3333, 0.1667, 0.1818], ["N", 0.5, 0.5, 0.1818], ["N", 0.6667, 0.8333, 0.1818], ["N", 0.5, 0.0, 0.1818], ["N", 0.6667, 0.3333, 0.1818], ["N", 0.8333, 0.6667, 0.1818], ["N", 0.8333, 0.1667, 0.1818], ["Ga", 0.0, 0.5, 0.2239], ["Ga", 0.1667, 0.8333, 0.2239], ["Ga", 0.0, 0.0, 0.2239], ["Ga", 0.1667, 0.3333, 0.2239], ["Ga", 0.3333, 0.6667, 0.2239], ["Ga", 0.3333, 0.1667, 0.2239], ["Ga", 0.5, 0.5, 0.2239], ["Ga", 0.6667, 0.8333, 0.2239], ["Ga", 0.5, 0.0, 0.2239], ["Ga", 0.6667, 0.3333, 0.2239], ["Ga", 0.8333, 0.6667, 0.2239], ["Ga", 0.8333, 0.1667, 0.2239], ["N", 0.1667, 0.6667, 0.2377], ["N", 0.3333, 1.0, 0.2377], ["N", 0.1667, 0.1667, 0.2377], ["N", 0.3333, 0.5, 0.2377], ["N", 0.5, 0.8333, 0.2377], ["N", 0.5, 0.3333, 0.2377], ["N", 0.6667, 0.6667, 0.2377], ["N", 0.8333, 1.0, 0.2377], ["N", 0.6667, 0.1667, 0.2377], ["N", 0.8333, 0.5, 0.2377], ["N", 0.0, 0.8333, 0.2377], ["N", 1.0, 0.3333, 0.2377], ["H", 0.3333, 1.0, 0.2597], ["H", 0.1667, 0.1667, 0.2597], ["H", 0.3333, 0.5, 0.2597], ["H", 0.5, 0.8333, 0.2597], ["H", 0.6667, 0.6667, 0.2597], ["H", 0.6667, 0.1667, 0.2597], ["H", 0.8333, 0.5, 0.2597], ["H", 0.0, 0.8333, 0.2597], ["H", 1.0, 0.3333, 0.2597], ["O", 0.6435, 0.9703, 0.917], ["Ta", 0.7534, 0.9701, 0.8835], ["O", 0.8142, 0.371, 0.8547], ["O", 0.3422, 0.7314, 0.8578], ["O", 0.7058, 0.3386, 0.9589], ["Sn", 0.4836, 0.8107, 0.9386], ["O", 0.0648, 0.5279, 0.8615], ["Sn", 0.3482, 0.2451, 0.8727], ["O", 0.7411, 0.9767, 0.6923], ["O", 0.8059, 0.6507, 0.9616], ["Sn", 0.192, 0.697, 0.6715], ["O", 0.52, 0.2849, 0.8532], ["O", 0.0091, 0.572, 0.9635], ["O", 0.8199, 0.4803, 0.8004], ["Sn", 0.9129, 0.1652, 0.6841], ["Sn", 0.6533, 0.804, 0.728], ["Sn", 0.6258, 0.9985, 0.7844], ["O", 0.21, 0.9854, 0.7794], ["O", 0.1727, 0.3345, 0.9559], ["Sn", 0.7944, 0.5959, 0.7677], ["O", 0.2109, 0.8594, 0.9596], ["O", 0.7598, 0.9502, 0.756], ["O", 0.6959, 0.6424, 0.7339], ["Ta", 0.665, 0.1538, 0.9385], ["O", 0.9316, 0.9759, 0.8661], ["O", 0.9295, 0.2025, 0.6422], ["Sn", 0.672, 0.6708, 0.9341], ["O", 0.9764, 0.7516, 0.7568], ["Sn", 0.342, 0.4559, 0.9251], ["O", 0.4278, 0.8178, 0.7823], ["Sn", 0.1448, 0.6337, 0.9289], ["O", 0.3091, 0.6593, 0.9591], ["O", 0.838, 0.4456, 0.745], ["O", 0.103, 0.1612, 0.6842], ["Sn", 0.4918, 0.4709, 0.7407], ["O", 0.0237, 0.5342, 0.6434], ["O", 0.2248, 0.5901, 0.7041], ["O", 0.6066, 0.0113, 0.6381], ["O", 0.6008, 0.4078, 0.7653], ["O", 0.5032, 0.464, 0.6444], ["O", 0.5074, 0.8695, 0.7256], ["O", 0.5585, 0.0038, 0.8674], ["O", 0.057, 0.0551, 0.7442], ["O", 0.5596, 0.1828, 0.6942], ["O", 0.4099, 0.3646, 0.7021], ["O", 0.9603, 0.4416, 0.9178], ["Ta", 0.2819, 0.0171, 0.9346], ["Sn", 0.935, 0.3234, 0.8828], ["Sn", 0.3467, 0.9055, 0.8721], ["O", 0.2987, 0.3457, 0.7541], ["O", 0.8251, 0.1339, 0.8577], ["O", 0.2205, 0.5234, 0.9059], ["Sn", 0.9461, 0.1301, 0.7645], ["O", 0.3275, 0.1535, 0.6486], ["Sn", 0.1353, 0.9931, 0.669], ["O", 0.6641, 0.8156, 0.8595], ["O", 0.1361, 0.8574, 0.8636], ["O", 0.2085, 0.1346, 0.8414], ["O", 0.4716, 0.6406, 0.7471], ["O", 0.3459, 0.0706, 0.8916], ["O", 0.6475, 0.7832, 0.6411], ["O", 0.3475, 0.6987, 0.6451], ["Sn", 0.9699, 0.8272, 0.8884], ["Sn", 0.2519, 0.5148, 0.8601], ["O", 0.6313, 0.7895, 0.9623], ["O", 0.4785, 0.1285, 0.9384], ["Sn", 0.2104, 0.2248, 0.7212], ["O", 0.0961, 0.3069, 0.8623], ["O", 0.3451, 0.9383, 0.8279], ["O", 0.6783, 0.3335, 0.6439], ["O", 0.3805, 0.8862, 0.6819], ["Sn", 0.6334, 0.1948, 0.8521], ["O", 0.8049, 0.1895, 0.7711], ["Sn", 0.0203, 0.1337, 0.8363], ["O", 0.8621, 0.6954, 0.8521], ["Ta", 0.125, 0.9119, 0.743], ["O", 0.815, 0.1753, 0.9609], ["O", 0.4906, 0.4945, 0.9564], ["O", 0.9853, 0.9648, 0.6431], ["O", 0.9288, 0.1497, 0.9072], ["O", 0.0031, 0.6925, 0.9134], ["O", 0.016, 0.2608, 0.7271], ["Sn", 0.6603, 0.6328, 0.6643], ["O", 0.5632, 0.7019, 0.6907], ["O", 0.9568, 0.0165, 0.9637], ["O", 0.7226, 0.2308, 0.9019], ["O", 0.6826, 0.4861, 0.6876], ["O", 0.0499, 0.8751, 0.7025], ["Sn", 0.3265, 0.701, 0.7422], ["O", 0.2636, 0.8507, 0.7354], ["Sn", 0.2911, 0.7316, 0.815], ["Sn", 0.9334, 0.5655, 0.837], ["O", 0.3219, 0.8297, 0.9146], ["O", 0.5383, 0.9763, 0.9645], ["O", 0.7119, 0.6753, 0.7946], ["O", 0.1017, 0.9835, 0.9169], ["O", 0.498, 0.6625, 0.915], ["O", 0.0042, 0.6094, 0.6957], ["O", 0.1437, 0.5634, 0.759], ["O", 0.2628, 0.1281, 0.9626], ["Sn", 0.7807, 0.8076, 0.826], ["O", 0.0488, 0.2246, 0.7991], ["O", 0.2715, 0.5442, 0.8175], ["O", 0.5504, 0.1021, 0.7561], ["O", 0.6239, 0.1597, 0.8091], ["O", 0.3814, 0.446, 0.8763], ["O", 0.827, 0.6421, 0.6442], ["Sn", 0.5444, 0.8609, 0.6674], ["O", 0.2852, 0.0837, 0.717], ["O", 0.8911, 0.3381, 0.6913], ["O", 0.2648, 0.2514, 0.9128], ["O", 0.7484, 0.9635, 0.8107], ["O", 0.1614, 0.8372, 0.6467], ["O", 0.9823, 0.9428, 0.8134], ["Sn", 0.1617, 0.938, 0.8209], ["Sn", 0.0158, 0.4673, 0.7254], ["Sn", 0.0674, 0.1421, 0.9335], ["O", 0.0979, 0.7175, 0.8129], ["Sn", 0.8372, 0.5153, 0.935], ["O", 0.7006, 0.5349, 0.9108], ["Sn", 0.5067, 0.3013, 0.6721], ["Sn", 0.7009, 0.2953, 0.7739], ["O", 0.8073, 0.8389, 0.9088], ["Sn", 0.8489, 0.4781, 0.6684], ["Sn", 0.4415, 0.0213, 0.7187]]}, "structure_after_r2scan": {"lattice_angstrom": [[9.567, 5.524, 0.0], [-9.567, 5.524, 0.0], [0.0, 0.0, 46.39]], "sites_fractional": [["Ga", 0.0084, 0.5059, 0.604], ["Ga", 0.1702, 0.8364, 0.6074], ["Ga", 0.9988, 0.9978, 0.6053], ["Ga", 0.1618, 0.3302, 0.6002], ["Ga", 0.3389, 0.6729, 0.6056], ["Ga", 0.3368, 0.1664, 0.6073], ["Ga", 0.5028, 0.4962, 0.6051], ["Ga", 0.6699, 0.8313, 0.6022], ["Ga", 0.5127, 0.0027, 0.6044], ["Ga", 0.6729, 0.3349, 0.6041], ["Ga", 0.8395, 0.6681, 0.6042], ["Ga", 0.8325, 0.1636, 0.6079], ["N", 0.1742, 0.6738, 0.5912], ["N", 0.3397, 0.0016, 0.5931], ["N", 0.1701, 0.1667, 0.592], ["N", 0.3344, 0.4998, 0.5929], ["N", 0.5032, 0.8316, 0.5896], ["N", 0.5009, 0.3298, 0.5915], ["N", 0.6689, 0.6616, 0.5904], ["N", 0.8354, 0.0009, 0.5909], ["N", 0.6753, 0.1723, 0.5902], ["N", 0.8392, 0.5019, 0.5907], ["N", 0.0056, 0.8339, 0.5909], ["N", 0.0006, 0.3364, 0.5903], ["Ga", 0.1679, 0.6685, 0.5493], ["Ga", 0.3341, 0.9998, 0.55], ["Ga", 0.1673, 0.1655, 0.5489], ["Ga", 0.3345, 0.5015, 0.5491], ["Ga", 0.5001, 0.8333, 0.5484], ["Ga", 0.4999, 0.3322, 0.5493], ["Ga", 0.6673, 0.6659, 0.5486], ["Ga", 0.8338, 0.0011, 0.5491], ["Ga", 0.6685, 0.1676, 0.5489], ["Ga", 0.834, 0.5002, 0.5489], ["Ga", 0.0011, 0.833, 0.5491], ["Ga", 0.9983, 0.3334, 0.5485], ["N", 0.0, 0.5, 0.535], ["N", 0.1667, 0.8333, 0.535], ["N", 0.0, 0.0, 0.535], ["N", 0.1667, 0.3333, 0.535], ["N", 0.3333, 0.6667, 0.535], ["N", 0.3333, 0.1667, 0.535], ["N", 0.5, 0.5, 0.535], ["N", 0.6667, 0.8333, 0.535], ["N", 0.5, 0.0, 0.535], ["N", 0.6667, 0.3333, 0.535], ["N", 0.8333, 0.6667, 0.535], ["N", 0.8333, 0.1667, 0.535], ["Ga", 0.0, 0.5, 0.4928], ["Ga", 0.1667, 0.8333, 0.4928], ["Ga", 0.0, 0.0, 0.4928], ["Ga", 0.1667, 0.3333, 0.4928], ["Ga", 0.3333, 0.6667, 0.4928], ["Ga", 0.3333, 0.1667, 0.4928], ["Ga", 0.5, 0.5, 0.4928], ["Ga", 0.6667, 0.8333, 0.4928], ["Ga", 0.5, 0.0, 0.4928], ["Ga", 0.6667, 0.3333, 0.4928], ["Ga", 0.8333, 0.6667, 0.4928], ["Ga", 0.8333, 0.1667, 0.4928], ["N", 0.1667, 0.6667, 0.479], ["N", 0.3333, 1.0, 0.479], ["N", 0.1667, 0.1667, 0.479], ["N", 0.3333, 0.5, 0.479], ["N", 0.5, 0.8333, 0.479], ["N", 0.5, 0.3333, 0.479], ["N", 0.6667, 0.6667, 0.479], ["N", 0.8333, 1.0, 0.479], ["N", 0.6667, 0.1667, 0.479], ["N", 0.8333, 0.5, 0.479], ["N", 0.0, 0.8333, 0.479], ["N", 1.0, 0.3333, 0.479], ["Ga", 0.1667, 0.6667, 0.4369], ["Ga", 0.3333, 1.0, 0.4369], ["Ga", 0.1667, 0.1667, 0.4369], ["Ga", 0.3333, 0.5, 0.4369], ["Ga", 0.5, 0.8333, 0.4369], ["Ga", 0.5, 0.3333, 0.4369], ["Ga", 0.6667, 0.6667, 0.4369], ["Ga", 0.8333, 1.0, 0.4369], ["Ga", 0.6667, 0.1667, 0.4369], ["Ga", 0.8333, 0.5, 0.4369], ["Ga", 0.0, 0.8333, 0.4369], ["Ga", 1.0, 0.3333, 0.4369], ["N", 0.0, 0.5, 0.4231], ["N", 0.1667, 0.8333, 0.4231], ["N", 0.0, 0.0, 0.4231], ["N", 0.1667, 0.3333, 0.4231], ["N", 0.3333, 0.6667, 0.4231], ["N", 0.3333, 0.1667, 0.4231], ["N", 0.5, 0.5, 0.4231], ["N", 0.6667, 0.8333, 0.4231], ["N", 0.5, 0.0, 0.4231], ["N", 0.6667, 0.3333, 0.4231], ["N", 0.8333, 0.6667, 0.4231], ["N", 0.8333, 0.1667, 0.4231], ["Ga", 0.0, 0.5, 0.3809], ["Ga", 0.1667, 0.8333, 0.3809], ["Ga", 0.0, 0.0, 0.3809], ["Ga", 0.1667, 0.3333, 0.3809], ["Ga", 0.3333, 0.6667, 0.3809], ["Ga", 0.3333, 0.1667, 0.3809], ["Ga", 0.5, 0.5, 0.3809], ["Ga", 0.6667, 0.8333, 0.3809], ["Ga", 0.5, 0.0, 0.3809], ["Ga", 0.6667, 0.3333, 0.3809], ["Ga", 0.8333, 0.6667, 0.3809], ["Ga", 0.8333, 0.1667, 0.3809], ["N", 0.1667, 0.6667, 0.3671], ["N", 0.3333, 1.0, 0.3671], ["N", 0.1667, 0.1667, 0.3671], ["N", 0.3333, 0.5, 0.3671], ["N", 0.5, 0.8333, 0.3671], ["N", 0.5, 0.3333, 0.3671], ["N", 0.6667, 0.6667, 0.3671], ["N", 0.8333, 1.0, 0.3671], ["N", 0.6667, 0.1667, 0.3671], ["N", 0.8333, 0.5, 0.3671], ["N", 0.0, 0.8333, 0.3671], ["N", 1.0, 0.3333, 0.3671], ["H", 0.3333, 1.0, 0.3451], ["H", 0.1667, 0.1667, 0.3451], ["H", 0.3333, 0.5, 0.3451], ["H", 0.5, 0.8333, 0.3451], ["H", 0.6667, 0.6667, 0.3451], ["H", 0.6667, 0.1667, 0.3451], ["H", 0.8333, 0.5, 0.3451], ["H", 0.0, 0.8333, 0.3451], ["H", 1.0, 0.3333, 0.3451], ["Ga", 0.9981, 0.5043, 0.0004], ["Ga", 0.1661, 0.834, 0.9988], ["Ga", 0.995, 0.0023, 0.0004], ["Ga", 0.1618, 0.3308, 0.9983], ["Ga", 0.3262, 0.6632, 0.0003], ["Ga", 0.3258, 0.1641, 0.0004], ["Ga", 0.4956, 0.4985, 0.9983], ["Ga", 0.6617, 0.83, 0.0007], ["Ga", 0.4984, 0.9955, 0.0023], ["Ga", 0.6676, 0.3331, 0.9994], ["Ga", 0.8294, 0.6662, 0.001], ["Ga", 0.8289, 0.163, 0.9998], ["N", 0.1656, 0.6692, 0.0143], ["N", 0.3322, 0.0004, 0.0138], ["N", 0.1628, 0.1685, 0.0145], ["N", 0.3286, 0.4971, 0.0126], ["N", 0.4931, 0.8258, 0.0148], ["N", 0.4976, 0.3319, 0.0118], ["N", 0.6608, 0.6624, 0.0142], ["N", 0.8249, 0.9967, 0.0148], ["N", 0.6632, 0.1665, 0.0144], ["N", 0.8299, 0.4993, 0.0143], ["N", 0.9993, 0.8346, 0.0127], ["N", 0.9975, 0.3346, 0.0125], ["Ga", 0.167, 0.6675, 0.056], ["Ga", 0.333, 0.0, 0.0558], ["Ga", 0.166, 0.1674, 0.056], ["Ga", 0.3327, 0.4994, 0.0553], ["Ga", 0.4992, 0.8319, 0.0563], ["Ga", 0.5001, 0.3334, 0.055], ["Ga", 0.6655, 0.6659, 0.0559], ["Ga", 0.8319, 0.9996, 0.0562], ["Ga", 0.6667, 0.1672, 0.056], ["Ga", 0.8328, 0.4997, 0.0561], ["Ga", 0.0004, 0.8338, 0.0554], ["Ga", 0.0, 0.3335, 0.0552], ["N", 0.0, 0.5, 0.0698], ["N", 0.1667, 0.8333, 0.0698], ["N", 0.0, 0.0, 0.0698], ["N", 0.1667, 0.3333, 0.0698], ["N", 0.3333, 0.6667, 0.0698], ["N", 0.3333, 0.1667, 0.0698], ["N", 0.5, 0.5, 0.0698], ["N", 0.6667, 0.8333, 0.0698], ["N", 0.5, 0.0, 0.0698], ["N", 0.6667, 0.3333, 0.0698], ["N", 0.8333, 0.6667, 0.0698], ["N", 0.8333, 0.1667, 0.0698], ["Ga", 0.0, 0.5, 0.112], ["Ga", 0.1667, 0.8333, 0.112], ["Ga", 0.0, 0.0, 0.112], ["Ga", 0.1667, 0.3333, 0.112], ["Ga", 0.3333, 0.6667, 0.112], ["Ga", 0.3333, 0.1667, 0.112], ["Ga", 0.5, 0.5, 0.112], ["Ga", 0.6667, 0.8333, 0.112], ["Ga", 0.5, 0.0, 0.112], ["Ga", 0.6667, 0.3333, 0.112], ["Ga", 0.8333, 0.6667, 0.112], ["Ga", 0.8333, 0.1667, 0.112], ["N", 0.1667, 0.6667, 0.1258], ["N", 0.3333, 1.0, 0.1258], ["N", 0.1667, 0.1667, 0.1258], ["N", 0.3333, 0.5, 0.1258], ["N", 0.5, 0.8333, 0.1258], ["N", 0.5, 0.3333, 0.1258], ["N", 0.6667, 0.6667, 0.1258], ["N", 0.8333, 1.0, 0.1258], ["N", 0.6667, 0.1667, 0.1258], ["N", 0.8333, 0.5, 0.1258], ["N", 0.0, 0.8333, 0.1258], ["N", 1.0, 0.3333, 0.1258], ["Ga", 0.1667, 0.6667, 0.168], ["Ga", 0.3333, 1.0, 0.168], ["Ga", 0.1667, 0.1667, 0.168], ["Ga", 0.3333, 0.5, 0.168], ["Ga", 0.5, 0.8333, 0.168], ["Ga", 0.5, 0.3333, 0.168], ["Ga", 0.6667, 0.6667, 0.168], ["Ga", 0.8333, 1.0, 0.168], ["Ga", 0.6667, 0.1667, 0.168], ["Ga", 0.8333, 0.5, 0.168], ["Ga", 0.0, 0.8333, 0.168], ["Ga", 1.0, 0.3333, 0.168], ["N", 0.0, 0.5, 0.1818], ["N", 0.1667, 0.8333, 0.1818], ["N", 0.0, 0.0, 0.1818], ["N", 0.1667, 0.3333, 0.1818], ["N", 0.3333, 0.6667, 0.1818], ["N", 0.3333, 0.1667, 0.1818], ["N", 0.5, 0.5, 0.1818], ["N", 0.6667, 0.8333, 0.1818], ["N", 0.5, 0.0, 0.1818], ["N", 0.6667, 0.3333, 0.1818], ["N", 0.8333, 0.6667, 0.1818], ["N", 0.8333, 0.1667, 0.1818], ["Ga", 0.0, 0.5, 0.2239], ["Ga", 0.1667, 0.8333, 0.2239], ["Ga", 0.0, 0.0, 0.2239], ["Ga", 0.1667, 0.3333, 0.2239], ["Ga", 0.3333, 0.6667, 0.2239], ["Ga", 0.3333, 0.1667, 0.2239], ["Ga", 0.5, 0.5, 0.2239], ["Ga", 0.6667, 0.8333, 0.2239], ["Ga", 0.5, 0.0, 0.2239], ["Ga", 0.6667, 0.3333, 0.2239], ["Ga", 0.8333, 0.6667, 0.2239], ["Ga", 0.8333, 0.1667, 0.2239], ["N", 0.1667, 0.6667, 0.2377], ["N", 0.3333, 1.0, 0.2377], ["N", 0.1667, 0.1667, 0.2377], ["N", 0.3333, 0.5, 0.2377], ["N", 0.5, 0.8333, 0.2377], ["N", 0.5, 0.3333, 0.2377], ["N", 0.6667, 0.6667, 0.2377], ["N", 0.8333, 1.0, 0.2377], ["N", 0.6667, 0.1667, 0.2377], ["N", 0.8333, 0.5, 0.2377], ["N", 0.0, 0.8333, 0.2377], ["N", 1.0, 0.3333, 0.2377], ["H", 0.3333, 1.0, 0.2597], ["H", 0.1667, 0.1667, 0.2597], ["H", 0.3333, 0.5, 0.2597], ["H", 0.5, 0.8333, 0.2597], ["H", 0.6667, 0.6667, 0.2597], ["H", 0.6667, 0.1667, 0.2597], ["H", 0.8333, 0.5, 0.2597], ["H", 0.0, 0.8333, 0.2597], ["H", 1.0, 0.3333, 0.2597], ["O", 0.6363, 0.9684, 0.9156], ["Ta", 0.7591, 0.9693, 0.8845], ["O", 0.798, 0.3602, 0.8531], ["O", 0.3231, 0.7318, 0.8572], ["O", 0.6998, 0.3356, 0.9591], ["Sn", 0.4793, 0.8115, 0.9379], ["O", 0.0458, 0.5293, 0.8616], ["Sn", 0.3343, 0.2529, 0.8706], ["O", 0.7366, 0.9935, 0.693], ["O", 0.7976, 0.6462, 0.962], ["Sn", 0.1987, 0.7011, 0.6715], ["O", 0.505, 0.2889, 0.851], ["O", 0.0061, 0.5712, 0.9634], ["O", 0.8129, 0.4719, 0.7988], ["Sn", 0.9108, 0.1753, 0.6835], ["Sn", 0.6526, 0.8122, 0.7301], ["Sn", 0.5727, 0.9883, 0.7807], ["O", 0.1835, 0.9756, 0.7795], ["O", 0.1632, 0.3345, 0.9573], ["Sn", 0.7893, 0.5905, 0.7663], ["O", 0.2055, 0.8581, 0.9594], ["O", 0.8126, 0.9266, 0.7532], ["O", 0.6875, 0.6427, 0.7342], ["Ta", 0.6614, 0.1531, 0.9379], ["O", 0.9426, 0.9885, 0.8704], ["O", 0.9271, 0.2079, 0.6418], ["Sn", 0.661, 0.6627, 0.9345], ["O", 0.9681, 0.748, 0.7547], ["Sn", 0.3257, 0.4637, 0.9297], ["O", 0.3792, 0.8112, 0.782], ["Sn", 0.1379, 0.6383, 0.9284], ["O", 0.3061, 0.6535, 0.9583], ["O", 0.8318, 0.4411, 0.7437], ["O", 0.1012, 0.1768, 0.6837], ["Sn", 0.4893, 0.4805, 0.7414], ["O", 0.0295, 0.5434, 0.6432], ["O", 0.2267, 0.5937, 0.7044], ["O", 0.6027, 0.0207, 0.6384], ["O", 0.5948, 0.406, 0.7636], ["O", 0.5114, 0.4794, 0.6451], ["O", 0.5248, 0.8999, 0.7362], ["O", 0.5403, 0.0096, 0.8662], ["O", 0.0773, 0.0807, 0.745], ["O", 0.5588, 0.192, 0.6938], ["O", 0.4129, 0.3734, 0.7024], ["O", 0.9534, 0.443, 0.9174], ["Ta", 0.2773, 0.0169, 0.9339], ["Sn", 0.9202, 0.3225, 0.8823], ["Sn", 0.3326, 0.91, 0.871], ["O", 0.2959, 0.359, 0.7536], ["O", 0.8181, 0.1201, 0.8563], ["O", 0.2131, 0.5269, 0.9057], ["Sn", 0.9316, 0.1269, 0.7622], ["O", 0.3326, 0.1669, 0.6484], ["Sn", 0.1392, 0.0046, 0.6709], ["O", 0.6678, 0.8228, 0.8585], ["O", 0.1245, 0.8608, 0.8634], ["O", 0.1927, 0.1362, 0.8393], ["O", 0.4648, 0.6503, 0.7468], ["O", 0.3325, 0.0783, 0.8907], ["O", 0.659, 0.7952, 0.6413], ["O", 0.3536, 0.7076, 0.6451], ["Sn", 0.9599, 0.8244, 0.8882], ["Sn", 0.2368, 0.5152, 0.8595], ["O", 0.626, 0.7886, 0.9619], ["O", 0.4753, 0.1243, 0.9357], ["Sn", 0.212, 0.24, 0.7201], ["O", 0.08, 0.309, 0.8622], ["O", 0.3228, 0.9374, 0.8269], ["O", 0.6819, 0.3443, 0.6439], ["O", 0.3958, 0.8794, 0.6865], ["Sn", 0.6118, 0.1938, 0.8497], ["O", 0.7607, 0.1521, 0.7626], ["Sn", 0.0047, 0.1347, 0.8369], ["O", 0.8473, 0.6915, 0.8529], ["Ta", 0.1094, 0.914, 0.7417], ["O", 0.8079, 0.1715, 0.9611], ["O", 0.4821, 0.4933, 0.9577], ["O", 0.9952, 0.9745, 0.6433], ["O", 0.9191, 0.1541, 0.9081], ["O", 0.9947, 0.6943, 0.914], ["O", 0.0094, 0.2695, 0.7272], ["Sn", 0.6695, 0.6464, 0.6654], ["O", 0.572, 0.719, 0.6915], ["O", 0.9588, 0.0247, 0.9638], ["O", 0.7192, 0.2313, 0.9014], ["O", 0.6885, 0.497, 0.6879], ["O", 0.0233, 0.8814, 0.7025], ["Sn", 0.3172, 0.7087, 0.7426], ["O", 0.2545, 0.8602, 0.733], ["Sn", 0.2548, 0.7238, 0.8153], ["Sn", 0.909, 0.5595, 0.8371], ["O", 0.3143, 0.8323, 0.914], ["O", 0.5318, 0.9749, 0.9641], ["O", 0.6978, 0.6506, 0.7954], ["O", 0.0964, 0.9857, 0.9179], ["O", 0.4882, 0.656, 0.9151], ["O", 0.0102, 0.6208, 0.6954], ["O", 0.1324, 0.5705, 0.7583], ["O", 0.2705, 0.1341, 0.9619], ["Sn", 0.7458, 0.8008, 0.8215], ["O", 0.0017, 0.2143, 0.7993], ["O", 0.239, 0.5398, 0.8169], ["O", 0.51, 0.1141, 0.7569], ["O", 0.6173, 0.16, 0.8072], ["O", 0.3721, 0.4495, 0.8681], ["O", 0.8332, 0.6525, 0.6444], ["Sn", 0.5563, 0.8723, 0.6664], ["O", 0.2727, 0.0841, 0.7103], ["O", 0.8911, 0.3484, 0.69], ["O", 0.2552, 0.2709, 0.9112], ["O", 0.6653, 0.9091, 0.8032], ["O", 0.1768, 0.8509, 0.6486], ["O", 0.9512, 0.942, 0.8151], ["Sn", 0.1375, 0.9361, 0.8208], ["Sn", 0.0124, 0.4715, 0.7247], ["Sn", 0.0627, 0.1453, 0.9324], ["O", 0.0674, 0.7162, 0.813], ["Sn", 0.831, 0.5133, 0.9354], ["O", 0.6906, 0.5276, 0.9115], ["Sn", 0.5107, 0.3139, 0.6716], ["Sn", 0.6921, 0.2916, 0.7718], ["O", 0.7978, 0.8325, 0.9094], ["Sn", 0.8542, 0.4912, 0.6677], ["Sn", 0.4356, 0.0315, 0.7176]]}, "definitions": "The barrier for holes is the channel's valence edge less the insulator's, and that for electrons is the insulator's conduction edge less the channel's. By our own rule, the glass's valence edge passes over one filled level for every 20 anions, which in oxides usually puts it 0.2 to 0.7 eV under the highest, and with nitrogen can put it further. Its conduction edge passes over up to as many empty levels that are spread over fewer than ten atoms.", "run_times": ["r²SCAN and HSE06 on the channel's crystal (4 atoms): 11 s on 16 vCPUs (Intel Xeon).", "melt, quench and vibrations of the glass with PET-MAD, 6 runs (110 atoms): 2,074 to 2,955 s each on 4 vCPUs (AMD EPYC).", "r²SCAN relaxation of the glass in the DFT code, 6 runs (110 atoms): 148 to 590 s each on 16 vCPUs (AMD EPYC, Intel Xeon).", "levels of the glass in the DFT code, once with HSE06 and twice with dielectric-dependent PBE0, 6 runs (110 atoms): 333 to 994 s each on 16 vCPUs (AMD EPYC, Intel Xeon).", "melt and quench of the insulator on the channel with PET-MAD, 10 runs (293 atoms): 1,100 to 2,008 s each on 16 vCPUs (AMD EPYC).", "r²SCAN relaxation of the stack in the DFT code, 10 runs (383 atoms): 364 to 885 s each on 16 vCPUs (AMD EPYC, Intel Xeon)."]}